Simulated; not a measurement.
{"formula": "Ca9Ge3N2", "space_group": "P-3m1", "property": "phonon spectrum", "method": {"name": "harmonic phonons by finite displacements in r²SCAN", "program": "Our DFT code for the forces and phonopy 4.13 for the interpolation, with our own scripts for the force constants and sums", "known_error": "In our tests of r²SCAN, 11 of 136 crystals with a measured structure had an imaginary mode, and in 7 crystals whose lowest mode was at 20i to 73i cm⁻¹, VASP's lay within 9 cm⁻¹ of it."}, "notes": ["The force constants are from frozen waves at 4 distinct wavevectors, on a superlattice that is at least 13 Å across. The softest waves were calculated again with more k-points.", "The electrons are smeared by 0.15 eV, which weakens any anomaly that comes from the Fermi surface.", "The zone's boundary is listed only where a wave doubles the cell.", "The k-points can move a metal's low modes far: in our tests a denser mesh raised one by half in one metal, and made a large imaginary one real in another.", "The spectrum is that of this magnetic state, and weak moments that the real metal lacks could hide an instability.", "The dispersion's lines are in the reciprocal axes of the conventional cell, and run from Γ up to the wave that doubles the primitive cell. A point with * is interpolated, which is least sure for the lowest branches, and can make a real mode imaginary.", "A negative frequency is an imaginary one.", "The remaining notes are on the crystal's structure and ground state.", "r²SCAN can give a metal moments that are too large, or that the real one lacks, and can choose the wrong order."], "caution": "Some of these results are doubtful; see the notes after them.", "values": {"has_imaginary_modes": true, "most_imaginary_frequency_cm-1": -46, "most_imaginary_at": "A", "highest_frequency_cm-1": 467, "optical_frequencies_at_gamma_cm-1": [33, 33, 39, 55, 57, 57, 98, 98, 100, 100, 100, 105, 109, 111, 111, 122, 122, 124, 172, 172, 182, 196, 196, 196, 213, 213, 223, 223, 257, 259, 259, 290, 343, 418, 423, 423, 456, 456, 467], "frequencies_at_zone_boundary_cm-1": {"A": [-46, -46, -44, 47, 47, 64, 64, 83, 92, 93, 100, 100, 101, 101, 106, 109, 109, 113, 117, 134, 134, 143, 147, 147, 204, 205, 205, 206, 206, 241, 241, 250, 250, 257, 281, 348, 422, 422, 427, 457, 457, 465], "M": [-39, 67, 70, 74, 76, 83, 87, 95, 95, 96, 96, 97, 106, 107, 108, 110, 124, 128, 131, 133, 135, 143, 160, 160, 165, 171, 193, 204, 218, 229, 233, 237, 244, 257, 297, 321, 425, 425, 426, 451, 456, 459], "L": [40, 56, 75, 75, 80, 84, 85, 89, 90, 92, 93, 97, 100, 103, 107, 108, 115, 119, 132, 133, 137, 154, 164, 169, 171, 176, 196, 216, 222, 225, 229, 240, 245, 251, 293, 321, 423, 423, 426, 453, 456, 461]}, "dispersion_cm-1": {"(ζ, 0, 0)": {"ζ = 0": [0, 0, 0, 33, 33, 39, 55, 57, 57, 98, 98, 100, 101, 101, 105, 109, 111, 111, 122, 122, 125, 172, 172, 182, 196, 196, 196, 213, 213, 223, 223, 257, 259, 259, 290, 343, 418, 423, 423, 456, 456, 467], "ζ = 1/4*": [-22, 44, 46, 53, 61, 71, 71, 84, 85, 90, 94, 98, 102, 104, 107, 109, 110, 116, 118, 128, 133, 160, 165, 168, 188, 188, 195, 208, 213, 226, 227, 251, 253, 258, 291, 333, 419, 424, 429, 453, 457, 460], "ζ = 1/2": [-39, 67, 70, 74, 76, 83, 87, 95, 95, 96, 96, 97, 106, 107, 108, 110, 124, 128, 131, 133, 135, 143, 160, 160, 165, 171, 193, 204, 218, 229, 233, 237, 244, 257, 297, 321, 425, 425, 426, 451, 456, 459]}, "(ζ, ζ, 0)": {"ζ = 0": [0, 0, 0, 33, 33, 39, 55, 57, 57, 98, 98, 100, 101, 101, 105, 109, 111, 111, 122, 122, 125, 172, 172, 182, 196, 196, 196, 213, 213, 223, 223, 257, 259, 259, 290, 343, 418, 423, 423, 456, 456, 467], "ζ = 1/3*": [49, 49, 52, 76, 85, 85, 98, 100, 100, 101, 105, 105, 107, 107, 118, 122, 122, 122, 124, 129, 129, 132, 142, 142, 182, 182, 183, 218, 218, 223, 231, 231, 241, 261, 308, 308, 423, 423, 428, 455, 455, 458], "ζ = 1/2": [-39, 67, 70, 74, 76, 83, 87, 95, 95, 96, 96, 97, 106, 107, 108, 110, 124, 128, 131, 133, 135, 143, 160, 160, 165, 171, 193, 204, 218, 229, 233, 237, 244, 257, 297, 321, 425, 425, 426, 451, 456, 459]}, "(0, 0, ζ)": {"ζ = 0": [0, 0, 0, 33, 33, 39, 55, 57, 57, 98, 98, 100, 101, 101, 105, 109, 111, 111, 122, 122, 125, 172, 172, 182, 196, 196, 196, 213, 213, 223, 223, 257, 259, 259, 290, 343, 418, 423, 423, 456, 456, 467], "ζ = 1/4*": [-30, -30, -29, 30, 30, 54, 67, 67, 78, 97, 97, 97, 102, 102, 106, 109, 110, 110, 121, 126, 126, 160, 160, 164, 202, 202, 202, 208, 208, 232, 232, 256, 256, 257, 285, 345, 422, 423, 423, 456, 456, 466], "ζ = 1/2": [-46, -46, -44, 47, 47, 64, 64, 83, 92, 93, 100, 100, 101, 101, 106, 109, 109, 113, 117, 134, 134, 143, 147, 147, 204, 205, 205, 206, 206, 241, 241, 250, 250, 257, 281, 348, 422, 422, 427, 457, 457, 465]}}, "density_of_states": {"bin_width_cm-1": 25, "percent_of_modes": [1, 3, 7, 15, 18, 7, 6, 6, 6, 8, 3, 2, 1, 1, 0, 0, 5, 2, 7], "percent_imaginary": 1.4}, "mean_frequency_cm-1": null, "zero_point_energy_meV_per_atom": null, "vibrational_entropy_J_per_K_mol_atoms": null, "isochoric_heat_capacity_J_per_K_mol_atoms": null}, "structure": {"cell": {"a": 6.795, "c": 8.347}, "sites": [["Ca", "3e", 0.5, 0, 0], ["Ca", "6i", 0.1733, 0.8267, 0.3235], ["Ge", "1a", 0, 0, 0], ["Ge", "2d", "1/3", "2/3", 0.66], ["N", "2d", "1/3", "2/3", 0.168]], "relaxed_in": "r²SCAN", "starting_structure": "a calculated one from the Alexandria database"}, "ground_state": {"method": "r²SCAN", "program": "our DFT code", "energy_above_hull_meV_per_atom": 1, "magnetic_order": "ferromagnetic"}, "notes_on_the_results": {"notes": ["There are imaginary modes at 2 of the 4 wavevectors that were calculated. The lowest calculated mode is 46i cm⁻¹ at A. It has 100% of its kinetic energy on Ca. Ca moves furthest. So in r²SCAN the crystal would distort at 0 K, but that functional can invent such a mode in a magnetic metal. In our test it gave a stable ferromagnet (hcp Co) a mode of about 250i cm⁻¹ in two codes, where PBEsol has a real one at 266 cm⁻¹.", "The sums over the modes don't count as values, since they need every mode to be real. With every imaginary mode, which is 1.4% of all, taken as a real one of the same size, the sums over the zone give a mean frequency of 187 cm⁻¹, a zero-point energy of 34.8 meV per atom, and at 298 K an entropy of 34.1 and a heat capacity of 22.8 J/(K·mol of atoms). The lowest gap in the spectrum runs from 261 to 281 cm⁻¹.", "The forces are those of its calculated ferromagnetic order at 0 K."]}, "run_times": {"this_property": ["Our DFT code, r²SCAN single point, 82 runs (spin-polarised): from 20 s (14 atoms, 144 k-points) to 14 min (28 atoms, 256 k-points) on 16 vCPUs, summing to 6.1 h.", "phonopy, phonon spectrum and thermal properties from given force constants (14 atoms): 2 s on 4 vCPUs (Intel Xeon).", "phonopy, phonon density of states from given force constants (14 atoms): 2 s on 4 vCPUs (AMD EPYC).", "phonopy, phonon dispersion from given force constants (14 atoms): 1 s on 4 vCPUs (AMD EPYC).", "Together these used 97 vCPU-hours."]}}